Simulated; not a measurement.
{"formula": "MgSe2", "space_group": "P6_3/mmc", "property": "refractive index and optical absorption", "method": {"name": "r²SCAN+rVV10 by independent particles, moved to HSE06's gap, without excitons, local fields, phonons or spin–orbit coupling", "program": "dft", "known_error": "In our tests on 54 crystals with direct gaps over 1.2 eV, it missed the refractive index measured below the gap by 3% on average, while Abbe numbers were about a quarter too high, and absorption near the edge was often only half the measured."}, "caution": "Some of these results are doubtful; see the notes after them.", "structure": {"cell": {"a": 4.151, "c": 9.848}, "sites": [["Mg", "2a", 0, 0, 0], ["Se", "4f", "1/3", "2/3", 0.1293]], "relaxed_in": "r²SCAN+rVV10", "starting_structure": "a calculated one from the Alexandria database"}, "values": {"refractive_index_at_long_wavelengths": 2.75, "electronic_permittivity": 7.55, "refractive_index_at_589_nm": 2.81, "refractive_index_at_589_nm_by_polarisation": {"across c": 2.23, "along c": 3.72}, "birefringence_at_long_wavelengths": 0.73, "birefringence_at_589_nm": 1.486, "abbe_number": null, "onset_of_direct_absorption_at_1_per_μm_eV": 0.86, "onset_above_band_gap_eV": 0.16, "onset_of_direct_absorption_at_10_per_μm_eV": 2.38, "direct_absorption_at_589_nm_per_μm": 6.8, "efficiency_of_an_ideal_solar_cell_0.5_μm_thick_by_direct_absorption_percent": 20.0}, "ground_state": {"method": "r²SCAN+rVV10", "program": "dft", "energy_above_hull_meV_per_atom": 131, "magnetic_order": "none"}, "notes_on_the_results": {"notes": ["Every transition is moved up by 0.50 eV, which makes the least direct gap 0.84 eV, as in HSE06. The band gap in HSE06 is 0.70 eV, and without phonons nothing is absorbed between the two.", "The transition across r²SCAN+rVV10's least direct gap, at Γ, is allowed: its Kane energy 2|p|²/m is 2.01 eV, as a mean over polarisations (3.0 across c and 0.00 along c). That is summed over the 2 transitions within about 0.03 eV of the lowest.", "Some polarisation reaches 1 per μm at 0.84 eV, and at 1.34 eV all of them do, a spread of 0.50 eV. By axis, it is first reached at 0.84 eV across c and 1.34 eV along c.", "Up to 8 eV, the mean ε₂, smoothed by 0.1 eV, has peaks of 8.2 at 4.1 eV and 10 at 7.4 eV.", "Light of 589 nm lies above the direct gap, so the index there is the real part of a complex one, which we haven't tested and which can change fast with the wavelength. The mean index rises by 0.0087 from 656 to 486 nm, for an Abbe number of 208.5, which doesn't count, since the crystal absorbs at or near those wavelengths.", "Sunlight (AM1.5G) offers 60.7 mA/cm² above the band gap of 0.70 eV, of which a film 500 nm thick on a mirror, with no reflection at its front, absorbs 51.6 by direct transitions. With only the radiative loss of a perfect absorber with that gap, a film's efficiency would be 20.0%. That is as uncertain as the absorption near the edge.", "The shift exceeds the gap that it corrects, so the strength of the absorption near the edge is uncertain. Local fields, which are strong in a molecule or a molecular ion, would lower the index most along its bonds, and can halve the birefringence.", "Spin–orbit coupling, which is left out, narrows the least direct gap by 0.14 eV, and may move the onsets by as much.", "The onsets share the error of HSE06's gap. In our tests on 27 semiconductors to which it gave under 1 eV, HSE06 missed the measured gap by 0.2 eV on average.", "The remaining notes are on the crystal's structure and ground state.", "The crystal lies 131 meV per atom above another structure of this formula, one from the Materials Project in space group Pa-3.", "In r²SCAN+rVV10, a gap as narrow as this crystal's is often half the real one, or less."]}, "run_times": {"this_property": ["HSE06 single point with band energies, 2 runs (6 atoms, 147 k-points, bands at 3 k-points): 33 to 38 s each on 16 vCPUs (Intel Xeon).", "r²SCAN+rVV10 single point with independent-particle optics (6 atoms, 324 k-points, 70 bands, k·p interpolation between the k-points): 44 s on 4 vCPUs (Intel Xeon).", "r²SCAN+rVV10 single point with independent-particle optics (6 atoms, 324 k-points, 1 k-point for the optics, 9 empty bands): 18 s on 4 vCPUs (Intel Xeon).", "Together these used 23 vCPU-minutes."]}}